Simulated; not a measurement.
{"property": "capture of carriers at a defect's level", "host": "monoclinic HfO₂", "formula": "HfO2", "space_group": "P2_1/c", "defect": "S on a site of O", "symbol": "S_O", "level": "(+4/+3)", "lies_on": "site 2 of O's 2 kinds (3 Hf at a mean 2.08 Å in the crystal)", "series": ["Capture at the levels of S_O in monoclinic HfO₂", "Capture at the (+4/+3) level of S_O in monoclinic HfO₂, alone and with a neighbouring defect", "Capture at the (+4/+3) level of defects on a site of O in monoclinic HfO₂", "Capture at the (+4/+3) level of S on an anion's site, in several hosts"], "method": "Every value is calculated by DFT, and not measured, in our plane-wave PAW DFT code. Each is under its method's name: the screened hybrid HSE06; DD-r²SCAN, which is r²SCAN with a share of 1/ε∞ = 0.22 of unscreened exact exchange; the middle-range hybrid HISS; or plain r²SCAN, whose gap is too narrow. The cell has 144 sites, on r²SCAN's lattice, with one mean-value k-point and smooth cutoffs centred on 510 eV (HSE06 and HISS) and 540 eV (DD-r²SCAN and r²SCAN). Each charge's start came from a search of many sites, shapes and spins in r²SCAN and HSE06, on an earlier build. HSE06 relaxed those starts. To find two states that a downhill path joins, one charge's structure is then given the other charge and relaxed. Each method relaxed both states at those spins, and followed each along the line through the minima, with closed shells kept unpolarised. Lower electronic states were searched for at both minima's structures, and not at the other points. The points take a looser SCF tolerance than the default, which moved a test's energy by under 0.2 meV. Where the carrier leaves its orbital on the defect, the difference of the two curves is extended as a straight line. Levels have Kumagai and Oba's correction (Phys. Rev. B 89, 195205), and count from that method's own band edges. The ions beyond the cell are added, as a second vibration that a point charge displaces, to the relaxation energies, Huang–Rhys factors, light, barriers and cross-sections. Cross-sections follow Alkauskas, Yan and Van de Walle (Phys. Rev. B 90, 075202), on each method's anharmonic curves. All take HSE06's electron–phonon coupling with the bands within 26 meV of the edge, uncorrected for the cell's charge, and a point charge's Sommerfeld factor at HSE06's harmonic mean mass. That analysis is by our own code. There is no spin–orbit coupling, dispersion term, vibrational entropy or narrowing of the gap by vibrations.", "lab_check": {"result": "This kind missed most of the marks that were set before it was compared with measurements. Only its levels passed. The figures are HSE06's, mostly for Si, Ge and GaN, and no gate oxide or silicon nitride was checked.", "levels": "Passed in HSE06 and DD-r²SCAN, and missed in the other two. 55 of 57 were found, and missed by 0.13 eV on average (10% of the gap), and by up to 0.67. DD-r²SCAN's missed by 0.13, HISS's by 0.18 and r²SCAN's by 0.28. Differences within a host missed by 0.14 eV, which is 90% of their mean size, though those over 0.2 eV had the right sign in 93% of pairs. The only three in oxides (Ga₂O₃ and ZnO) were all about 0.4 eV too shallow (34 to 71% of their depth). HSE06's gaps of GaN and AlN are 8% too narrow, and the other hybrids' 5 to 16% too wide. Oxides' gaps may be further off.", "relaxation_energies": "Missed. 20 were too large by 0.17 eV on average (53% of the measured mean), as an offset and not a factor, and the other hybrids' were larger still. In GaN about 0.07 eV of that comes from how the measured ones are defined. Changes within a host were good to 28%, and those over 0.1 eV had the right sign in 96% of pairs. Ten phonon energies were 37% too low, largely as they leave out the ions beyond the cell.", "light": "Missed. All 16 energies were too low, by 0.45 eV on average (17%; DD-r²SCAN's missed by 12% and HISS's by 11%) and by up to 1.3 in ZnO, though changes over 0.2 eV within a host all had the right sign. Ten widths in GaN were within 11% on average, but their order was unreliable.", "cross_sections": "Missed badly. 30 of 44 got a value. The 16 that release under three times their relaxation energy were off by a median factor of 10, and by up to 10⁵. The other 14 were off by a median factor of about 6,000, and by up to 10¹⁰ or more, nearly all too low, as were all 7 at attractive centres.", "barriers": "Missed. The cross-sections' own had a value for only 11, which missed by 0.02 eV on average, or as much as their size. Of the 16 classical barriers on the curves, 8 were under 0.1 eV, and the rest were 0.12 to 2.3 eV. So a high barrier or a small cross-section here doesn't show that the real capture is slow."}, "known_error": "A random sample, of 69 levels of 25 defects, was repeated in HSE06 in a cell about twice as large, at one k-point. In gaps over 2 eV the levels moved by 0.3% of the gap on average, the relaxation energies by 1.5% of their mean and the barriers by 5% of theirs. In narrower gaps those were 1.3%, 7% and 27%, the last mostly in a few cases. Cross-sections typically moved under twofold, but at worst by over 10⁵ (in Ge). By the later, fuller set of those repeats, about one in nine distances between the minima, and one in seven Huang–Rhys factors, moved by 10% or more. Searching 26 crossings in all coordinates changed their barriers by about 20% of their mean, and lowered 5 by over 0.1 eV. In a small cell, VASP's HSE06 repeated 172 sums of the two relaxation energies to 0.3% of their mean in the wider gaps, and to 0.5% in the narrower. In one more it ended in another electronic state, and was 55% higher. A barrier that rests on an extended curve is rough. Searching 61 defects again, with three times the random moves, found a lower state at 7 of their 183 stable charges (4%).", "definitions": "Q is the mass-weighted distance along the straight line from the higher charge's minimum (x = 0) to the lower's (x = 1). A charge's relaxation energy is its energy at the other's structure above its own minimum. Its phonon energy is from the cell's curvature along Q about that minimum, and its Huang–Rhys factor counts the phonons in its relaxation. A barrier on the curves is the least classical energy at which the two states meet, with the carrier at its band's edge. Tunnelling or a crossing off the line can make a real activation energy far lower, and a repulsive centre's field adds to it. Marcus's is (released − λ)²/4λ, for the mean relaxation energy λ, where the two are within twofold. A capture is inverted if it releases more than the final charge's relaxation energy. Light's energies are vertical ones, between the level and that band's edge. They're given where they lie in the gap and both charges keep the carrier on the defect, and don't show that it glows. A width is at half height, for a Gaussian. It takes one vibration along the line for all those in the cell, and so is narrower than they would give wherever soft and stiff ones both take part. A cross-section is for direct capture by many phonons alone, into one final structure, and is the coefficient over √(3kT/m), with the density-of-states mass. It leaves out capture through excited or hydrogen-like states, other vibrations, Auger capture and light, so a real one can be far larger. The carrier is taken to be in its band, though many oxides trap holes by themselves. A host's atom between the sites, with an empty site beside it, has sometimes just swung aside by about 1 Å, with its bonds whole. A small v is a vacancy.", "notes_with_values_in_HSE06_unless_they_name_another_method": ["In this host HSE06 traps a hole with no defect, about 0.11 eV from its band's edge. So a defect binds one only by as much as its level is deeper than that.", "Some of these results are doubtful; see the notes after them."], "band_gap_eV": {"HSE06": 5.72, "DD-r²SCAN": 6.58, "HISS": 6.58, "r²SCAN": 4.59}, "level_above_valence_band_eV": {"HSE06": 2.09, "DD-r²SCAN": 2.45, "HISS": 2.73, "r²SCAN": 1.1}, "distance_between_the_minima_u½Å": {"HSE06": 5.35, "DD-r²SCAN": 5.48, "HISS": 5.41, "r²SCAN": 5.34}, "longest_move_of_an_atom_Å": {"HSE06": 0.58, "DD-r²SCAN": 0.59, "HISS": 0.59, "r²SCAN": 0.58}, "part_of_each_relaxation_energy_from_ions_beyond_the_cell_eV": 0.28, "states": [{"charge": 4, "net_spin_μB": 0, "structure_in_HSE06": "One S lies between the sites, with 2 O at 1.60 to 1.65 Å and 3 Hf at 2.51 to 2.93 Å. A 3-fold site of O is empty, 1.97 Å from the S.", "relaxation_energy_eV": {"HSE06": 2.65, "DD-r²SCAN": 2.76, "HISS": 3.17, "r²SCAN": 2.04}, "phonon_energy_meV": {"HSE06": 59, "DD-r²SCAN": 60, "HISS": 63, "r²SCAN": 56}, "Huang_Rhys_factor": {"HSE06": 43.0, "DD-r²SCAN": 45.0, "HISS": 49.0, "r²SCAN": 35.0}}, {"charge": 3, "net_spin_μB": 1, "structure_in_HSE06": "One S lies between the sites, with 1 O at 1.64 Å and 4 Hf at 2.50 to 3.06 Å. A 3-fold site of O is empty, 1.59 Å from the S.", "relaxation_energy_eV": {"HSE06": 1.83, "DD-r²SCAN": 1.96, "HISS": 1.96, "r²SCAN": 1.91}, "phonon_energy_meV": {"HSE06": 21, "DD-r²SCAN": 21, "HISS": 22, "r²SCAN": 22}, "Huang_Rhys_factor": {"HSE06": 78.0, "DD-r²SCAN": 82.0, "HISS": 81.0, "r²SCAN": 78.0}}], "electron_capture": {"reaction": "S_O(+4) + e⁻ → S_O(+3)", "centre": "attractive", "energy_released_eV": {"HSE06": 3.63, "DD-r²SCAN": 4.13, "HISS": 3.85, "r²SCAN": 3.49}, "barrier_on_the_curves_eV": {"DD-r²SCAN": "over 2.5"}, "Marcus's_barrier_eV": {"HSE06": 0.22, "DD-r²SCAN": 0.33, "HISS": 0.16, "r²SCAN": 0.29}, "emitted_light_eV": {"HSE06": 1.79, "DD-r²SCAN": 2.17, "HISS": 1.89, "r²SCAN": 1.58}, "its_width_at_0_K_eV": {"HSE06": 0.47, "DD-r²SCAN": 0.48, "HISS": 0.47, "r²SCAN": 0.48}, "doubts_on_the_cross_section": "With the coupling at S_O(+4) instead, HSE06 gives 7.6e-24 cm². An attractive centre often captures much faster through its hydrogen-like states.", "direct_multiphonon_cross_section_at_300_K_cm²": {"HSE06": 9.1e-22, "DD-r²SCAN": "under 1e-24", "HISS": 1.5e-22, "r²SCAN": 7.5e-20}, "in_HSE06": {"coupling_eV_per_u½Å": 0.039, "coupling_taken_at": "S_O(+3)", "Sommerfeld_factor_at_300_K": 42.0, "coefficient_at_300_K_cm³_per_s": 8.5e-15, "cross_section_cm²": {"150 K": 7.2e-22, "450 K": 2.9e-21}, "its_activation_energy_near_300_K_eV": 0.05}}, "hole_capture": {"reaction": "S_O(+3) + h⁺ → S_O(+4)", "centre": "repulsive", "energy_released_eV": {"HSE06": 2.09, "DD-r²SCAN": 2.45, "HISS": 2.73, "r²SCAN": 1.1}, "barrier_on_the_curves_eV": {"HSE06": 0.06, "DD-r²SCAN": 0.02, "HISS": 0.04}, "Marcus's_barrier_eV": {"HSE06": 0.0, "DD-r²SCAN": 0.0, "HISS": 0.0, "r²SCAN": 0.1}, "absorbed_light_that_frees_the_carrier_eV": {"HSE06": 3.92, "DD-r²SCAN": 4.41, "HISS": 4.69, "r²SCAN": 3.0}, "doubts_on_the_cross_section": "With the coupling at S_O(+3) instead, HSE06 gives under 1e-24 cm². A point charge overstates the repulsion of so heavy or weakly screened a carrier.", "direct_multiphonon_cross_section_at_300_K_cm²": {"HSE06": 2.8e-23, "DD-r²SCAN": 1.6e-22, "HISS": 8.3e-23, "r²SCAN": "under 1e-24"}, "its_range_among_the_hybrids_in_decades": 0.8, "in_HSE06": {"coupling_eV_per_u½Å": 0.0071, "coupling_taken_at": "S_O(+4)", "Sommerfeld_factor_at_300_K": 6.2e-08, "coefficient_at_300_K_cm³_per_s": 1.8e-16, "cross_section_cm²": {"150 K": "under 1e-24", "450 K": 4.3e-22}, "its_activation_energy_near_300_K_eV": 0.19}}, "agreement_between_methods": {"the_level_lies": {"in the gap's lower half": "HSE06, DD-r²SCAN, HISS and r²SCAN"}, "the_lower_barrier_on_the_curves_is": {"the hole's": "HSE06, DD-r²SCAN, HISS and r²SCAN"}, "the_electron's_capture_is": {"inverted": "HSE06, DD-r²SCAN, HISS and r²SCAN"}, "the_hole's_capture_is": {"not inverted": "HSE06, DD-r²SCAN, HISS and r²SCAN"}, "range_of_λ_among_the_hybrids_as_percent_of_its_mean": 14}, "atoms_in_HSE06": {"orbital_that_takes_the_carrier": "By Löwdin's projections at x = 0.4 and one k-point, which can make like atoms differ, it has 40% on S1 (mostly p), 23% on O1 (mostly p) and 6% on Hf2 (mostly d), and 1% on the half of the atoms that is furthest from the defect.", "bonds_and_near_distances_that_change_most_Å_from_+4_to_+3": ["O1–S1 1.604 → 2.506", "Hf2–S1 3.404 → 2.960", "Hf6–S1 3.420 → 3.739", "Hf5–O1 2.412 → 2.159", "Hf5–S1 2.926 → 3.126", "Hf1–S1 3.262 → 3.063"], "columns": "atom | place at x = 0, in Å from the defect's middle | move to x = 1, in Å | moments at x = 0 and 1, in μB | Bader charges likewise", "nearest_atoms": ["S1 | 0.28 0.90 -0.27 | 0.07 -0.40 0.12 | 0.00 0.47 | 1.12 0.39", "O1 | 0.42 2.21 -1.19 | 0.33 0.42 -0.22 | 0.00 0.10 | -1.33 -1.31", "O2 | 0.20 1.74 1.15 | 0.02 -0.15 -0.07 | 0.00 0.09 | -1.32 -1.29", "O3 | 0.18 -0.07 -2.26 | -0.02 -0.01 0.02 | 0.00 0.12 | -1.31 -1.27", "Hf1 | -1.09 -1.66 -1.75 | -0.02 -0.01 0.01 | 0.00 0.01 | 2.75 2.75", "Hf2 | 1.68 -2.09 0.56 | -0.04 0.02 0.00 | 0.00 0.04 | 2.73 2.71", "O4 | -2.43 -0.49 -0.57 | -0.05 -0.01 -0.01 | 0.00 0.00 | -1.42 -1.42", "Hf3 | -1.81 0.70 1.10 | 0.00 -0.03 -0.01 | 0.00 0.02 | 2.66 2.67", "O5 | 0.67 -2.53 -1.21 | -0.01 -0.02 -0.02 | 0.00 0.01 | -1.37 -1.37", "O6 | -0.65 -0.19 2.56 | -0.04 0.03 0.09 | 0.00 0.01 | -1.37 -1.37", "Hf4 | 2.06 0.92 -2.16 | -0.09 0.12 0.06 | 0.00 0.01 | 2.75 2.75", "O7 | 0.25 -3.33 1.29 | 0.00 -0.01 0.00 | 0.00 0.00 | -1.36 -1.36", "O8 | -2.21 2.13 -0.39 | 0.04 -0.04 -0.02 | 0.00 0.01 | -1.39 -1.40", "Hf5 | 1.55 3.40 0.57 | -0.03 -0.07 -0.10 | 0.00 0.01 | 2.77 2.78", "Hf6 | -1.17 3.69 -1.63 | 0.14 -0.05 0.00 | 0.00 0.00 | 2.77 2.78", "O9 | 0.21 4.98 -2.37 | -0.06 0.17 0.04 | 0.00 0.01 | -1.36 -1.35"]}, "curves_in_HSE06": {"columns": "x | Q in u½Å | the cell's energy in eV above its own minimum, of S_O(+4) | of S_O(+3). Brackets mark a point that the curve leaves out, as one charge's electrons are changing their state there or before it, and a dash one that wasn't obtained.", "points": ["-0.28 | -1.52 | 1.450 | 3.708", "-0.20 | -1.08 | 0.625 | 2.733", "-0.15 | -0.79 | 0.301 | 2.289", "0.00 | 0.00 | 0.000 | 1.549", "0.20 | 1.07 | 0.305 | 0.960", "0.40 | 2.14 | 0.897 | 0.504", "0.60 | 3.21 | 1.495 | 0.203", "0.80 | 4.28 | 1.984 | 0.050", "1.00 | 5.35 | 2.361 | 0.000", "1.34 | 7.16 | 2.954 | 0.206", "1.56 | 8.36 | 3.482 | 0.625", "2.08 | 11.13 | (5.600) | 2.614"]}, "host_crystal": {"primitive_cell_Å": ["5.1136 0.0000 -0.0068", "0.0000 5.1816 0.0000", "-0.8647 0.0000 5.2237"], "supercell_matrix": [[-1, 2, -1], [1, 2, 1], [2, -1, -1]], "nearest_image_Å": 12.4, "means_over_directions_in_r²SCAN": {"optical_permittivity": 4.55, "static_permittivity": 17.6, "mean_longitudinal_optical_phonon_meV": 83}, "masses_of_one_band_and_valley_in_HSE06": {"electron": {"density_of_states": 1.6, "harmonic_mean": 1.3}, "hole": {"density_of_states": 3.1, "harmonic_mean": 2.7}}}, "notes_on_the_results": {"notes_with_values_in_HSE06_unless_they_name_another_method": ["In S_O(+4), S has left its site.", "The search for starts, in HSE06 or r²SCAN, met a state well under its own lowest S_O(+4), at this charge or another, in which the host had rearranged further or another defect had formed. That state wasn't taken as a start.", "At the other charge's structure S_O(+4) has a lower electronic state than the one whose values are given: by 0.08 eV in DD-r²SCAN (net spin 0 μB) and 0.10 eV in HISS (net spin 0 μB).", "This S_O(+3) lies 0.03 eV above the lowest that was found at that charge. The level between the two charges' lowest states is at 2.06 eV from the valence band's edge.", "In S_O(+3), S has left its site.", "S_O(+3) is never the lowest charge (a negative U), by at least 0.58 eV: +4 and +2 are equal at 1.47 eV from the valence band's edge.", "In HSE06, DD-r²SCAN and HISS the carrier moves to other atoms on the way to the conduction band, and the curves follow it. Its first orbital might give a lower barrier.", "In DD-r²SCAN the bound on the electron's barrier holds only on this straight line. Two parabolas with the mean relaxation energy would cross at under half that height, so a bent path may be far lower."]}, "run_times": ["HSE06 relaxation and search for lower electronic states in our DFT code, 3 runs (144 atoms): 33 to 45 s each on one H200.", "HSE06 in our DFT code: both charges' relaxations, the points of both curves, and the searches for lower electronic states (144 atoms): 255 s on one H200.", "HSE06 relaxation of the perfect supercell, and band edges in the primitive cell, in our DFT code (144 atoms): 19 s on one H200.", "HSE06 electron–phonon couplings with the band edges in our DFT code (144 atoms): 160 s on one H200.", "DD-r²SCAN in our DFT code: both charges' relaxations, the points of both curves, and the searches for lower electronic states (144 atoms): 350 s on one H200.", "DD-r²SCAN relaxation of the perfect supercell, and band edges in the primitive cell, in our DFT code (144 atoms): 17 s on one H200.", "HISS in our DFT code: both charges' relaxations, the points of both curves, and the searches for lower electronic states (144 atoms): 405 s on one H200.", "HISS relaxation of the perfect supercell, and band edges in the primitive cell, in our DFT code (144 atoms): 49 s on one H200.", "r²SCAN in our DFT code: both charges' relaxations, the points of both curves, and the searches for lower electronic states (144 atoms): 1,430 s on 32 vCPUs (AMD EPYC).", "r²SCAN relaxation of the perfect supercell, and band edges in the primitive cell, in our DFT code (144 atoms): 20 s on 32 vCPUs (AMD EPYC)."]}